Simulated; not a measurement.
{"formula": "SiC", "space_group": "P6_3mc", "property": "large polarons", "method": {"name": "r²SCAN, by Fröhlich's model and Feynman's solution of it, from the band masses, the Born charges and the vibrations at Γ", "program": "dft", "known_error": "In our tests on six simple semiconductors and halides, the electrons' coupling lay within 20% of the value that follows from measurements in five (listed by Devreese, arXiv:cond-mat/0004497) and was half of it in CuCl (whose measured phonon we took from memory), and holes, edges of d or f bands and compounds of Pb, Bi or Po weren't tested."}, "notes": ["Masses are in electron masses, at the polar phonons' energy from each band edge, and α is the Fröhlich coupling. The model leaves out short-range forces, which can trap a carrier whatever its α.", "The remaining notes are on the crystal's structure and ground state.", "The gap in r²SCAN is typically 20 to 30% too narrow, by our tests."], "caution": "The crystal's structure or ground state is in some doubt; see the notes after the results.", "structure": {"cell": {"a": 3.079, "c": 20.137}, "sites": [["Si", "2a", 0, 0, 0], ["Si", "2b", "1/3", "2/3", 0.1249], ["Si", "2b", "1/3", "2/3", 0.3751], ["Si", "2b", "1/3", "2/3", 0.75], ["C", "2a", 0, 0, 0.0938], ["C", "2b", "1/3", "2/3", 0.2186], ["C", "2b", "1/3", "2/3", 0.4688], ["C", "2b", "1/3", "2/3", 0.844]], "relaxed_in": "r²SCAN", "starting_structure": "a measured one from the Crystallography Open Database"}, "values": {"electron_frohlich_coupling": 0.351, "electron_polaron_binding_meV": 43, "electron_polaron_mass_m_e": 0.46, "hole_frohlich_coupling": 0.642, "hole_polaron_binding_meV": 78, "hole_polaron_mass_m_e": 1.6, "mean_longitudinal_polar_phonon_meV": 121}, "ground_state": {"method": "r²SCAN", "program": "dft", "energy_above_hull_meV_per_atom": 0, "magnetic_order": "none"}, "notes_on_the_results": {"notes": ["ε∞ is 6.59 and ε₀ is 9.90, and 1/ε∞ − 1/ε₀, as a mean over directions, is 0.0507. The longitudinal polar modes that screen most lie at about 121 meV.", "Electrons, at M: the conductivity mass is 0.43, and α uses ⟨√m⟩² = 0.43. Summed over the polar modes, α is 0.35, and with a mean phonon of 121 meV the length √(ħ/2mω) is 8.6 Å. The polaron is bound by 42.7 meV, and its mass is 0.46. By direction and band, the masses run from about 0.24 to 0.92 or more, so one mass stands for them only roughly.", "Holes, at Γ: the conductivity mass is 1.4, and α uses ⟨√m⟩² = 1.4, over 3 bands. Summed over the polar modes, α is 0.64, and with a mean phonon of 121 meV the length √(ħ/2mω) is 4.7 Å. That is only a few atomic spacings, so the model's values are rough. The polaron is bound by 78.4 meV, and its mass is 1.6. By direction and band, the masses run from about 0.25 to 2.6 or more, so one mass stands for them only roughly.", "Each band within 0.12 eV of an edge is calculated out to 0.4 Å⁻¹ from it, and interpolated smoothly between the calculated directions. The conductivity mass is from the carriers' mean squared speed in those bands, by Boltzmann's weights. Their kT is set to two fifths of the phonons' energy, so that a parabolic band's current would be carried at that energy.", "For the coupling and the range of masses, a band is taken as a parabola in each direction, which understates α and the polaron's mass where it flattens further out. Where it doesn't reach the phonons' energy, the parabola is fitted where it comes nearest to that, and is rough. In the coupling, a split-off band counts by its Boltzmann factor at 300 K, or is left out if it's over 0.04 eV away and flat in some direction. A polaron's mass is the conductivity mass times the factor that Feynman's whole solution gives for the ellipsoid that best fits its band.", "The remaining notes are on the crystal's structure and ground state.", "One structure of this formula that might lie lower, SiC (a second form in space group R3m, with 98 atoms in its primitive cell), went uncalculated, so the energy above the hull may be too low."]}, "run_times": {"this_property": ["r²SCAN DFPT Γ-point phonons, permittivity and Born charges with their ground state (16 atoms, 128 k-points, 128-point k-mesh for the density and further k-points of its own for the field's response): 30 s on 16 vCPUs (AMD EPYC).", "r²SCAN single point with band energies, 3 runs (16 atoms, 128 k-points): from 16 s (bands at 49 k-points) to 28 s (bands at 169 k-points) on 4 vCPUs, summing to 60 s.", "Together these used 12 vCPU-minutes."]}}